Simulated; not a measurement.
{"title": "Electromigration barriers: the Al adatom on Al4Ca(112)", "crystal": {"formula": "Al4Ca", "structure": "space group I4/mmm", "space group": "I4/mmm (139)", "r²SCAN conventional cell's edges in Å, and its angles": [4.333, 4.333, 11.192, 90.0, 90.0, 90.0]}, "face": "An ideal cut, bare and relaxed, with no search for a reconstruction or segregation. It has Al outermost. Of this plane's 3 ideal cuts it's the lowest in r²SCAN, at the exact composition. Of the 5 densest lattice planes that were compared, this has the lowest r²SCAN surface energy, as the mean of a cut's two sides. Those cuts are all between whole layers. A face with only part of its top layer wasn't among them, and can be lower.", "method": "Plane-wave PAW DFT, in a periodic slab of 80 atoms, 9.2 Å thick, with its lowest layers held, about 15 Å of vacuum and a dipole correction, at the perfect crystal's lattice at 0 K, with no spin–orbit coupling or zero-point energy. The learned potential PET-MAD proposed the starting structures, and gives none of the values. Structures and vibrations are r²SCAN's, without spin, with 0.25 eV of Gaussian smearing and k-points about 0.25 Å⁻¹ apart. Energies are single points on an interpolated mesh that is twice as fine, extrapolated from 0.15 eV of smearing to none, each with a search for lower electronic and magnetic states at 0.25 Å⁻¹. PBEsol and RPBE take those structures, scaled to their own volumes of the crystal. The smooth cutoff's middle is 360 eV in r²SCAN and 360 eV in the others. The vibrations of form 2 were run separately, in 1 minute on an H100, and aren't among its listed runs.", "lab_check": "This method missed its lab check. The main method differed from 11 measured barriers of a metal's own adatom, on faces of Al, Cu, Ir, Rh and W, by 22% on average (9 too high), and gave no value for 1 more. Our limit for passing is 20%. Vacancies, formation energies and compounds' faces are unchecked.", "our_tests": "In r²SCAN, on pure metals, larger slabs moved 47 defects' easiest barriers on average by 5% of their mean size (0.29 eV at most, and 8 by over 10%), their formation energies by 10% (0.22 eV, and 22), and 39 activation energies by 4% (0.28 eV, and 7). Denser k-points moved barriers and activation energies by under 1% on average, and δD's prefactor by up to twofold. Compounds' faces weren't tested so. A search can miss a lower form or route. ", "about": "As this defect travels it carries 1 Al atom with it. A migration barrier is the highest saddle of the lowest route found on which the defect advances without end, over the lowest form that has the same atoms, which needn't lie on that route. How much it carries depends on its number too, so the activation energy adds its formation energy, with atoms taken from or given to the bulk. That is an effective energy at 300 °C, with the chemical potentials that the bulk's single defects set at the exact composition. δD is its number per area in equilibrium, with its vibrations' entropy, times its diffusion coefficient and an atom's volume, on a terrace with no steps or thermal expansion. Neither δD nor the activation energy is given where it forms for under 0.15 eV in this slab, since a face with so cheap a defect wouldn't stay as it was cut. Rates are from classical harmonic transition-state theory, with the forms in equilibrium with each other, and are poor for barriers under about 0.15 eV. All methods use r²SCAN's vibrations of all the free atoms, in which any mode under 0.8 THz counts as that, but for a saddle's unstable one. Diffusion is that of a walk on the listed hops. A hop with no prefactor of its own takes that of r²SCAN's limiting one, and a form with no vibrations of its own takes the entropy of r²SCAN's lowest. The walk's count of parallel paths can be threefold off. The temperatures stand for a working chip, an accelerated test and the hottest step in making its wiring, at zero pressure. The current's force isn't calculated here. Lengths are in Å, volumes in Å³, charges in e and moments in μB. Bader charges are rough, and are left out where the program found their basins unstable.", "search": {"about": "The potential tried the extra atom's hops, alone and in exchange with a neighbour. The defect could have at most two further misplaced atoms or empty sites, within about 5 Å, and no deeper than 1.6 Å. That width left out its displaced neighbours. It sought no saddle over 7 eV. r²SCAN screened the likely hops by single points, and refined the lowest routes by climbing-image elastic bands.", "on the potential": {"forms": 6, "elastic bands": 80}, "in r²SCAN": {"single points": 20, "relaxations": 4, "elastic bands": 5}}, "supercell": [[12.2559, 6.3798, 0.0], [0.0, 12.7596, 0.0], [0.0, 0.0, 24.0]], "top layers of the clean face, in r²SCAN": {"Al": {}, "Ca": {}}, "forms, with energies over each method's lowest": [{"form": 1, "energy, eV": {"r²SCAN": 0.0, "PBEsol": 0.0, "RPBE": 0.0}, "in r²SCAN": {"parts": [{"part": "Al adatom", "height over the top": 1.42, "straight beneath": "Al, 6.7 down", "neighbours": {"Al": "1 at 2.69, 2 at 2.73, 1 at 2.78"}}], "structure": {"elements, in order": "Al28Ca8Al37Ca8", "positions": [[0.0, 3.298, 6.5], [1.532, 1.2246, 7.1113], [4.596, 13.9842, 7.1113], [0.0, 5.531, 7.7227], [3.064, 1.8265, 9.1875], [4.596, 6.1329, 9.7988], [1.532, 6.1329, 9.7988], [0.0, 9.6778, 6.5], [1.532, 7.6044, 7.1113], [4.596, 7.6044, 7.1113], [0.0, 11.9108, 7.7227], [3.064, 8.2063, 9.1875], [4.596, 12.5127, 9.7988], [1.532, 12.5127, 9.7988], [6.1279, 9.6778, 6.5], [7.6599, 7.6044, 7.1113], [10.7239, 7.6044, 7.1113], [6.1279, 11.9108, 7.7227], [9.1919, 8.2063, 9.1875], [10.7239, 12.5127, 9.7988], [7.6599, 12.5127, 9.7988], [6.1279, 3.298, 6.5], [7.6599, 13.9842, 7.1113], [10.7239, 13.9842, 7.1113], [6.1279, 5.531, 7.7227], [9.1919, 14.5861, 9.1875], [10.7239, 6.1329, 9.7988], [7.6599, 6.1329, 9.7988], [3.064, 4.4145, 7.1113], [0.0, 2.943, 9.7988], [3.064, 10.7943, 7.1113], [0.0, 9.3228, 9.7988], [9.1919, 10.7943, 7.1113], [6.1279, 9.3228, 9.7988], [9.1919, 17.1741, 7.1113], [6.1279, 15.7026, 9.7988], [3.0639, 4.0803, 10.4091], [0.0031, 0.4021, 11.8946], [1.6092, 4.7835, 12.5449], [4.5191, 4.7834, 12.5446], [-0.0126, 2.7232, 12.9812], [3.0644, 5.4663, 14.8515], [4.8322, 3.4481, 15.1149], [1.2967, 3.448, 15.1147], [3.0645, 14.3369, 15.7787], [3.064, 10.4629, 10.4292], [0.0059, 6.7961, 11.9126], [1.6345, 11.1943, 12.5861], [4.4939, 11.1942, 12.5859], [0.0141, 9.1221, 13.021], [3.0643, 11.8621, 14.8888], [4.7502, 9.8168, 15.2062], [1.3786, 9.8167, 15.2059], [3.0644, 7.9093, 15.7939], [9.2005, 10.4614, 10.4284], [6.1223, 6.7962, 11.9126], [7.7457, 11.1759, 12.5685], [10.6355, 11.1916, 12.5739], [6.1142, 9.1221, 13.021], [9.185, 11.848, 14.8475], [10.8546, 9.814, 15.1599], [7.4956, 9.8118, 15.1937], [9.1859, 7.9061, 15.7561], [9.1833, 16.8412, 10.4285], [6.1252, 13.1617, 11.8946], [7.7487, 4.8119, 12.5741], [10.6385, 17.5557, 12.5683], [6.1411, 15.4827, 12.9813], [9.1998, 5.4682, 14.8475], [10.8891, 16.1916, 15.1938], [7.5302, 16.1938, 15.1597], [9.1988, 14.2858, 15.7561], [3.0646, 3.8976, 17.1487], [3.0641, 14.3318, 12.4926], [-0.0393, 0.2151, 15.0923], [3.0641, 7.9303, 12.5006], [-0.0167, 6.6474, 15.1475], [9.1839, 7.9304, 12.4759], [6.1456, 6.6474, 15.1475], [9.2004, 14.3101, 12.4759], [6.1681, 12.9745, 15.0923]]}}}, {"form": 2, "energy, eV": {"r²SCAN": 0.14, "PBEsol": 0.08, "RPBE": 0.14}, "in r²SCAN": {"parts": [{"part": "Al adatom", "height over the top": 1.22, "straight beneath": "Al, 2.6 down", "neighbours": {"Al": "1 at 2.60, 3 at 2.83"}}], "its vibrations' entropy over form 1's, in k": 1.9, "its share of these defects at 300 °C": 0.26}}, {"form": 3, "energy, eV": {"r²SCAN": 0.67, "PBEsol": 0.59, "RPBE": 0.59}, "in r²SCAN": {"parts": [{"part": "Al adatom", "height over the top": 1.41, "straight beneath": "no atom", "neighbours": {"Al": "1 at 2.63, 1 at 2.74, 1 at 2.81", "Ca": "1 at 3.19"}, "moment": 0.19}]}}], "hops, with energies likewise": [{"hop": 1, "from form": 1, "to form": 2, "moves": ["Al goes 1.2 Å"], "saddle, eV": {"r²SCAN": 0.14, "PBEsol": 0.08, "RPBE": 0.13}}, {"hop": 2, "from form": 3, "to form": 3, "moves": ["Al goes 1.35 Å"], "saddle, eV": {"r²SCAN": 0.75, "PBEsol": 0.62, "RPBE": 0.67}, "r²SCAN Vineyard prefactor from form 1, THz": 36.0}, {"hop": 3, "from form": 1, "to form": 3, "moves": ["Al goes 2.83 Å"], "saddle, eV": {"r²SCAN": 0.69, "PBEsol": 0.61, "RPBE": 0.59}, "r²SCAN Vineyard prefactor from form 1, THz": 44.0}, {"hop": 4, "from form": 2, "to form": 3, "moves": ["Al goes 4.39 Å"], "saddle, eV": {"r²SCAN": 0.95, "PBEsol": 0.86, "RPBE": 0.81}, "r²SCAN Vineyard prefactor from form 1, THz": 10.0}], "directions": {"along [-110]": {"the hops in one period of r²SCAN's route, each in some orientation and sense": [2, 3, 3], "limiting hop": {"r²SCAN": 2, "PBEsol": 2, "RPBE": 2}, "migration barrier, eV": {"r²SCAN": 0.75, "PBEsol": 0.62, "RPBE": 0.67, "spread": "0.13 eV, or 19% of their mean size"}, "activation energy, with its formation, eV": {"r²SCAN": 1.29, "PBEsol": 1.08, "RPBE": 1.08, "spread": "0.21 eV, or 19% of their mean size"}, "rates": {"r²SCAN unstable mode, i THz": 1.0, "r²SCAN Vineyard prefactor from form 1, in the fixed cell, THz": 36.0, "log10 of the passages over one such saddle each way, per second, over the number of defects in the lowest form": {"100 °C": {"r²SCAN": 3.4, "PBEsol": 5.2, "RPBE": 4.5, "spread": 1.8}, "300 °C": {"r²SCAN": 7.0, "PBEsol": 8.1, "RPBE": 7.7, "spread": 1.1}, "400 °C": {"r²SCAN": 7.9, "PBEsol": 8.9, "RPBE": 8.6, "spread": 1.0}}}, "log10 of the defect's own diffusion coefficient at 300 °C, in cm²/s": {"r²SCAN": -7.8, "PBEsol": -7.1, "RPBE": -7.0}, "log10 of δD, in cm³/s": {"100 °C": {"r²SCAN": -26.6, "PBEsol": -24.4, "RPBE": -24.0, "spread": 2.6}, "300 °C": {"r²SCAN": -20.6, "PBEsol": -19.3, "RPBE": -19.0, "spread": 1.6}, "400 °C": {"r²SCAN": -18.9, "PBEsol": -17.9, "RPBE": -17.6, "spread": 1.3}}, "limiting saddle, in r²SCAN": {"moving atoms": [{"element": "Al", "off the straight line": 0.28, "neighbours": {"Al": "2 at 2.67, 2 at 3.11", "Ca": "1 at 3.06"}}], "structure": {"elements, in order": "Al28Ca8Al37Ca8", "positions": [[0.0, 3.298, 6.5], [1.532, 1.2246, 7.1113], [4.596, 13.9842, 7.1113], [0.0, 5.531, 7.7227], [3.064, 1.8265, 9.1875], [4.596, 6.1329, 9.7988], [1.532, 6.1329, 9.7988], [0.0, 9.6778, 6.5], [1.532, 7.6044, 7.1113], [4.596, 7.6044, 7.1113], [0.0, 11.9108, 7.7227], [3.064, 8.2063, 9.1875], [4.596, 12.5127, 9.7988], [1.532, 12.5127, 9.7988], [6.1279, 9.6778, 6.5], [7.6599, 7.6044, 7.1113], [10.7239, 7.6044, 7.1113], [6.1279, 11.9108, 7.7227], [9.1919, 8.2063, 9.1875], [10.7239, 12.5127, 9.7988], [7.6599, 12.5127, 9.7988], [6.1279, 3.298, 6.5], [7.6599, 13.9842, 7.1113], [10.7239, 13.9842, 7.1113], [6.1279, 5.531, 7.7227], [9.1919, 14.5861, 9.1875], [10.7239, 6.1329, 9.7988], [7.6599, 6.1329, 9.7988], [3.064, 4.4145, 7.1113], [0.0, 2.943, 9.7988], [3.064, 10.7943, 7.1113], [0.0, 9.3228, 9.7988], [9.1919, 10.7943, 7.1113], [6.1279, 9.3228, 9.7988], [9.1919, 17.1741, 7.1113], [6.1279, 15.7026, 9.7988], [3.0636, 4.0786, 10.4109], [0.0083, 0.4138, 11.9146], [1.6329, 4.8017, 12.5556], [4.5171, 4.8347, 12.5225], [0.0464, 2.7253, 13.0522], [3.019, 5.5731, 14.7882], [4.672, 3.5848, 15.038], [1.5496, 3.3817, 15.1898], [3.3046, 14.2378, 15.8536], [3.0474, 10.4606, 10.4174], [-0.0083, 6.7937, 11.9146], [1.5977, 11.1616, 12.5973], [4.4686, 11.1564, 12.5531], [-0.0463, 9.1052, 13.0521], [3.0709, 11.7897, 14.8826], [4.7439, 9.7459, 15.1829], [1.2811, 9.8255, 15.2444], [3.0026, 7.9402, 15.8001], [9.2085, 10.4606, 10.4174], [6.1279, 6.8177, 11.8901], [7.7873, 11.1564, 12.553], [10.6583, 11.1616, 12.5973], [6.1279, 9.1316, 12.9955], [9.1849, 11.7897, 14.8825], [10.9748, 9.8255, 15.2444], [7.512, 9.7459, 15.1829], [9.2533, 7.9402, 15.8002], [9.1922, 16.8381, 10.4109], [6.128, 13.1462, 11.9027], [7.7387, 4.8348, 12.5225], [10.6229, 17.5613, 12.5556], [6.128, 15.4922, 13.003], [9.237, 5.5731, 14.7883], [10.7063, 16.1413, 15.1898], [7.5842, 16.3445, 15.0378], [8.9513, 14.2378, 15.8539], [6.1283, 2.2936, 16.8727], [3.072, 14.2934, 12.5099], [0.0246, 0.2458, 15.1541], [3.0414, 7.9665, 12.4832], [-0.0245, 6.6255, 15.1539], [9.2144, 7.9665, 12.4832], [6.128, 6.6715, 15.112], [9.1838, 14.2936, 12.51], [6.128, 12.6359, 14.9901]]}}}, "across [-110]": {"the hops in one period of r²SCAN's route, each in some orientation and sense": [4, 3, 1], "limiting hop": {"r²SCAN": 4, "PBEsol": 4, "RPBE": 4}, "migration barrier, eV": {"r²SCAN": 0.95, "PBEsol": 0.86, "RPBE": 0.81, "spread": "0.14 eV, or 16% of their mean size"}, "activation energy, with its formation, eV": {"r²SCAN": 1.49, "PBEsol": 1.33, "RPBE": 1.22, "spread": "0.27 eV, or 20% of their mean size"}, "rates": {"r²SCAN unstable mode, i THz": 1.6, "r²SCAN Vineyard prefactor from form 1, in the fixed cell, THz": 10.0, "log10 of the passages over one such saddle each way, per second, over the number of defects in the lowest form": {"100 °C": {"r²SCAN": 0.2, "PBEsol": 1.3, "RPBE": 2.1, "spread": 1.9}, "300 °C": {"r²SCAN": 4.7, "PBEsol": 5.4, "RPBE": 5.9, "spread": 1.2}, "400 °C": {"r²SCAN": 5.9, "PBEsol": 6.5, "RPBE": 7.0, "spread": 1.1}}}, "log10 of the defect's own diffusion coefficient at 300 °C, in cm²/s": {"r²SCAN": -9.5, "PBEsol": -9.0, "RPBE": -8.3}, "log10 of δD, in cm³/s": {"100 °C": {"r²SCAN": -29.4, "PBEsol": -27.5, "RPBE": -26.1, "spread": 3.3}, "300 °C": {"r²SCAN": -22.3, "PBEsol": -21.3, "RPBE": -20.3, "spread": 2.0}, "400 °C": {"r²SCAN": -20.4, "PBEsol": -19.5, "RPBE": -18.7, "spread": 1.7}}, "limiting saddle, in r²SCAN": {"moving atoms": [{"element": "Al", "off the straight line": 0.35, "neighbours": {"Al": "1 at 2.50, 1 at 3.28, 1 at 3.33", "Ca": "1 at 3.02"}}], "structure": {"elements, in order": "Al28Ca8Al37Ca8", "positions": [[0.0, 3.298, 6.5], [1.532, 1.2246, 7.1113], [4.596, 13.9842, 7.1113], [0.0, 5.531, 7.7227], [3.064, 1.8265, 9.1875], [4.596, 6.1329, 9.7988], [1.532, 6.1329, 9.7988], [0.0, 9.6778, 6.5], [1.532, 7.6044, 7.1113], [4.596, 7.6044, 7.1113], [0.0, 11.9108, 7.7227], [3.064, 8.2063, 9.1875], [4.596, 12.5127, 9.7988], [1.532, 12.5127, 9.7988], [6.1279, 9.6778, 6.5], [7.6599, 7.6044, 7.1113], [10.7239, 7.6044, 7.1113], [6.1279, 11.9108, 7.7227], [9.1919, 8.2063, 9.1875], [10.7239, 12.5127, 9.7988], [7.6599, 12.5127, 9.7988], [6.1279, 3.298, 6.5], [7.6599, 13.9842, 7.1113], [10.7239, 13.9842, 7.1113], [6.1279, 5.531, 7.7227], [9.1919, 14.5861, 9.1875], [10.7239, 6.1329, 9.7988], [7.6599, 6.1329, 9.7988], [3.064, 4.4145, 7.1113], [0.0, 2.943, 9.7988], [3.064, 10.7943, 7.1113], [0.0, 9.3228, 9.7988], [9.1919, 10.7943, 7.1113], [6.1279, 9.3228, 9.7988], [9.1919, 17.1741, 7.1113], [6.1279, 15.7026, 9.7988], [3.0651, 4.0832, 10.4362], [0.0156, 0.4286, 11.9055], [1.6759, 4.8314, 12.6206], [4.4993, 4.8103, 12.5992], [0.0347, 2.7581, 13.0166], [3.1206, 5.5398, 14.9546], [4.7755, 3.439, 15.2073], [1.4409, 3.4543, 15.1903], [3.0993, 14.2712, 15.7548], [3.0634, 10.4592, 10.4303], [0.0091, 6.7734, 11.9062], [1.6129, 11.1806, 12.5748], [4.5018, 11.1548, 12.5928], [-0.0361, 9.1122, 12.9582], [3.0891, 11.8043, 14.881], [4.7591, 9.7183, 15.2514], [1.2318, 9.9226, 15.1095], [2.7668, 8.0258, 15.8999], [9.1928, 10.4661, 10.4204], [6.1208, 6.7972, 11.881], [7.7432, 11.1588, 12.5781], [10.6282, 11.1696, 12.5821], [6.1271, 9.1036, 13.0174], [9.1835, 11.7843, 14.878], [10.9545, 9.8157, 15.216], [7.4687, 9.7609, 15.2293], [9.2399, 7.9138, 15.7166], [9.1876, 16.8443, 10.401], [6.1233, 13.1567, 11.9154], [7.7576, 4.7916, 12.5373], [10.6429, 17.5659, 12.5275], [6.127, 15.4919, 13.0153], [9.2332, 5.4629, 14.8029], [10.8208, 16.1614, 15.1312], [7.5466, 16.1678, 15.1675], [9.1836, 14.2375, 15.7545], [4.6161, 7.2438, 17.3933], [3.0777, 14.2971, 12.4764], [0.0236, 0.2782, 15.1241], [3.0641, 7.9569, 12.5676], [-0.0528, 6.6063, 15.101], [9.1998, 7.9424, 12.4626], [6.3129, 6.5206, 14.9959], [9.1838, 14.2942, 12.4697], [6.1362, 12.9878, 15.1333]]}}}}, "for reference, copper's adatom on (111), calculated alike": {"migration barrier, eV": {"r²SCAN": 0.05, "PBEsol": 0.05, "RPBE": 0.05}, "activation energy, with its formation, eV": {"r²SCAN": 0.94, "PBEsol": 0.99, "RPBE": 0.75}}, "run_times": ["r²SCAN relaxation of the crystal, and its stresses in each functional, in the DFT code (5 atoms): 65 s on 16 vCPUs (AMD EPYC).", "r²SCAN relaxation of the clean face in the DFT code (20 atoms): 12 s on 16 vCPUs (AMD EPYC).", "r²SCAN relaxation, 5 runs (80 to 81 atoms): 22 to 34 s each on 16 vCPUs (AMD EPYC, Intel Xeon).", "r²SCAN single point, with a search for lower electronic states, in the DFT code, 8 runs (80 to 81 atoms): 193 to 1,011 s each on 16 vCPUs (AMD EPYC, Intel Xeon).", "PBEsol single point, with a search for lower electronic states, in the DFT code, 8 runs (80 to 81 atoms): 85 to 280 s each on 16 vCPUs (AMD EPYC, Intel Xeon).", "RPBE single point, with a search for lower electronic states, in the DFT code, 8 runs (80 to 81 atoms): 84 to 269 s each on 16 vCPUs (AMD EPYC, Intel Xeon).", "r²SCAN vibrations in the DFT code (80 atoms): 793 s on 16 vCPUs (Intel Xeon).", "search for forms and paths on a learned potential (81 atoms): 355 s on 16 vCPUs (Intel Xeon).", "r²SCAN single points on proposed structures in the DFT code, 4 runs (81 atoms): 27 to 185 s each on 16 vCPUs (AMD EPYC, Intel Xeon).", "r²SCAN climbing-image elastic band in the DFT code, 5 runs (81 atoms): 130 to 1,057 s each on 16 vCPUs (Intel Xeon).", "r²SCAN vibrations, for some of the atoms, in the DFT code, 10 runs (81 atoms): 884 to 2,504 s each on 16 vCPUs (AMD EPYC, Intel Xeon)."]}